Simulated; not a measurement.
{"film": "amorphous In–Ga oxide (In:Ga = 1:1)", "defect": "one H in an oxygen vacancy", "method": "Plane-wave PAW DFT in VASP 6.6.1, with the potentials In_d, Ga_d_GW, Zn, O and H, at 450 eV, in a periodic amorphous cell of about 72 metal atoms, made self-consistent at the one k-point (¼, ¼, ¼). Each run begins with a rough one in PBEsol, which in a charged cell gives a BRMIX warning, as it starts from neutral atoms. Every run is a single point at a structure that r²SCAN relaxed in our DFT code, in a cell that a learned potential had quenched. A defect's structure is a minimum from a search about one site. It needn't be the lowest there, nor its charge the stable one. The cell has one defect for about 100 O, and a uniform background cancels any charge. Its O are matched to the perfect film's by the least movement, which also names any vacant site, and a distance from the defect is from the nearest of that site and its H. r²SCAN and LAK are meta-GGAs, and HSE06 is a screened hybrid. A shift is a core electron's binding energy, as XPS sees it, less its element's mean in the perfect cell. An initial-state shift has no hole, and is that of the depth of r²SCAN's 1s level, for the metals too. A shift with the hole comes from the cost in total energy of taking an electron from one atom's O 1s, In 3d, Ga 2p or Zn 2p shell and out of the cell, while the valence electrons relax, without spin, and the atoms and the other core electrons are held. That cost less the 1s level's depth is set against its mean over eight O, or two atoms of that metal, drawn at random from the perfect cell, and the difference is added to the initial-state shift. A defect's cell is aligned with the perfect one on the levels of the half of the atoms that lie furthest from the defect. The atoms described are any hydroxyl's O, the nearest metal to any H on metal and, where electrons are trapped, the nearby metal or pair of metals whose spheres gain most s electrons in r²SCAN. Beside an H, those must also match the metals that hold the electrons in our DFT code. If that leaves no O or no metal, the most changed one is added, which is that within 4 Å whose 1s level the defect moves most, up or down. In, Ga and Zn count as bonded to O within 2.65, 2.35 and 2.5 Å, and to H within 2.45, 2.2 and 2.25, and H to O within 1.3.", "film's_making": "The film is modelled by 8 cubic, periodic and stoichiometric cells of 180 atoms, with no surface and no hydrogen of their own. A learned potential cooled each from a melt, at 10 K/ps from 1,900 to 700 K, at no pressure. r²SCAN relaxed the cells to zero pressure, though a cube keeps a shear stress of about 1 GPa, and aged them: it put a vacancy (neutral, and +2) or a proton at each O, or a hydride beside each metal atom, relaxed, undid that and relaxed again, and kept any form that was over 0.04 eV lower with no O–O or metal–metal bond. A wider search can still find lower ones. A sputtered or ALD film isn't made so, and its structure may differ.", "known_errors": "An initial-state shift can have the wrong sign beside a defect: in our first 450 or so defects, r²SCAN's hole added 0.4 to 1.0 eV at a hydroxyl, and took 0.3 to 1.0 eV from a metal with trapped electrons, 0.2 ± 0.1 from a hydride's metal and 0.1 ± 0.2 from an O beside a vacancy. Beside a charged defect that was alone, with no free carriers, the shifts would be roughly 0.2 eV higher for each positive charge and lower for each negative one, which can be 100% of them, and that isn't added. The few drawn atoms leave the zero of the shifts with a hole unsure by about 0.04 eV, or 8% of a shift of 0.5 eV. In five defects' cells, a cutoff of 600 eV or four k-points moved r²SCAN's shifts by at most 0.01 eV, or 2% of their mean size. Between gases, such shifts were within about 5% of those of PySCF with all electrons, though each metal had only two or three gases. No larger cell was tried, and no second code has repeated a film.", "lab_check": "Against hydroxyls' measured O 1s shifts in eight crystalline hydroxides and oxyhydroxides, r²SCAN's were 14% (0.16 eV) off on average, mostly too small, which passes our bar of 25%. LAK's and HSE06's were 12% off. In amorphous InGaZnO₄, ZnGa₂O₄ and ZnAl₂O₄, seven separations of O 1s from a metal's line, less the same in that metal's own oxide, were 92% (0.23 eV) off in r²SCAN, which misses that bar, though the sources themselves scatter by 0.1 to 0.3 eV. The shifts of metal–metal bonds in GaSe and InSe had the right sign and were 33% too small, but are too few for a test. No shift at a vacancy or a hydride was checked.", "series": "XPS shifts: single H atoms in oxygen vacancies in amorphous In–Ga oxide (In:Ga = 1:1)", "cell": {"name": "cell 7, site 87, from a later search", "atoms_with_no_defect": "In36 Ga36 O108", "side_Å": 13.26, "film's_density_g/cm³": 6.02}, "charge": "−1", "hydrogen_is": "H on metal", "metals_about_the_vacant_site_in_the_perfect_film": "InGa2", "atoms_within_4_Å_of_the_defect_or_described_below,_by_their_numbers_in_this_cell,_xyz_in_Å": "the vacant site: 1.98 0.80 -0.16; H 179: 0.00 0.00 0.00; Ga 49: 3.29 0.63 0.41; Ga 43: -1.34 0.70 -0.71; In 10: 1.47 -0.30 -1.36; O 107: -0.48 0.13 -2.29; O 121: -1.64 1.16 1.24; O 76: 0.55 -0.86 2.22; O 97: 3.47 2.43 0.99; Ga 67: -0.23 0.86 2.37; Ga 48: 1.85 3.22 0.60; O 155: 0.69 2.94 -0.81; O 138: 3.19 -0.16 2.14; O 146: 0.86 -2.41 -1.08; O 140: -2.78 -0.53 -0.72; O 98: 0.85 2.45 2.07; O 91: 5.07 0.52 -0.43; O 95: 3.46 3.15 -1.69; In 1: -1.12 -2.85 -1.27; O 157: 1.84 0.98 -3.47; Ga 46: -0.64 -2.36 2.27; O 111: 3.11 -1.31 -2.51; O 135: 3.17 -2.33 0.51; In 26: 1.72 3.00 -2.80; O 123: -2.36 2.25 -1.16; Ga 66: 2.27 -1.81 2.12; In 11: -3.22 -0.19 1.36; O 83: -1.59 -3.19 0.76; O 73: -2.30 -1.45 2.64", "about_this_form": ["This form is a minimum in r²SCAN, but not in HSE06. Relaxing it in HSE06 in our DFT code led to another structure, with a move of 1.7 Å and a formation energy about 0.5 eV lower. All values here, HSE06's included, are at r²SCAN's structure.", "A wider search in r²SCAN has since found a lower form at this site and charge.", "Its H is bonded as at charge +1, and metals nearby trap the two further electrons. Except in Ga-rich films with no In, such forms nearly always lie over their site's form at +1 in HSE06, even with the Fermi level at the conduction edge."], "atoms": [{"line": "O 1s of atom 107", "is": "the most changed O within 4 Å", "neighbours_(and_how_many_O_each_metal_has)": "Ga at 1.88 Å (4 O), In at 2.09 Å (6 O), In at 2.21 Å (4 O)", "from_the_defect_Å": 2.35, "in_the_perfect_film": "Ga at 1.80 Å (4 O), In at 2.08 Å (5 O), In at 2.24 Å (6 O)", "moved_from_there_Å": 0.12, "initial-state_shift_in_r²SCAN_eV": -0.63, "of_which_the_change_from_the_perfect_film_eV": -0.87, "shift_with_the_hole_eV": {"r²SCAN": -0.92, "LAK": -0.93, "HSE06": -0.97}}, {"line": "Ga 2p of atom 43", "is": "the nearest metal to an H on metal", "neighbours": "O at 1.88, 1.90, 1.91 and 2.03 Å; H at 1.67 Å; nearest metal In at 2.94 Å", "from_the_defect_Å": 1.67, "in_the_perfect_film": "O at 1.80, 1.84, 1.85 and 1.87 Å; nearest metal In at 2.93 Å", "moved_from_there_Å": 0.35, "initial-state_shift_in_r²SCAN_eV": -0.4, "of_which_the_change_from_the_perfect_film_eV": -0.39, "shift_with_the_hole_eV": {"r²SCAN": -0.6, "LAK": -0.62, "HSE06": -0.64}}, {"line": "Ga 2p of atom 49", "is": "a metal with a share of the trapped electrons", "neighbours": "O at 1.90, 1.90 and 1.97 Å; nearest metal In at 2.71 Å", "from_the_defect_Å": 1.44, "in_the_perfect_film": "O at 1.82, 1.83, 1.86 and 1.88 Å; nearest metal Ga at 2.78 Å", "moved_from_there_Å": 0.41, "s_electrons_gained_in_r²SCAN": 0.1, "initial-state_shift_in_r²SCAN_eV": 0.04, "of_which_the_change_from_the_perfect_film_eV": 0.1, "shift_with_the_hole_eV": {"r²SCAN": -0.44, "LAK": -0.49, "HSE06": -0.45}}, {"line": "In 3d of atom 10", "is": "a metal with a share of the trapped electrons", "neighbours": "O at 2.21, 2.21, 2.24 and 2.50 Å; H at 2.03 Å; nearest metal Ga at 2.71 Å", "from_the_defect_Å": 1.71, "in_the_perfect_film": "O at 2.03, 2.08, 2.11, 2.13 and 2.32 Å; nearest metal Ga at 3.02 Å", "moved_from_there_Å": 0.33, "s_electrons_gained_in_r²SCAN": 0.09, "initial-state_shift_in_r²SCAN_eV": 0.24, "of_which_the_change_from_the_perfect_film_eV": 0.06, "shift_with_the_hole_eV": {"r²SCAN": -0.32, "LAK": -0.33, "HSE06": -0.37}}], "other_atoms_within_4_Å": {"columns": "the atom (and its neighbours), its distance from the defect in Å, its initial-state shift in r²SCAN, and the change in that from the perfect film, in eV", "rows": ["O 121 (InGa2) 2.36 -0.42 -0.58", "O 76 (Ga3) 2.45 -0.08 -0.10", "O 97 (InGa2) 2.49 -0.12 0.25", "Ga 67 (4 O) 2.53 -0.01 -0.02", "Ga 48 (4 O, was 5 O) 2.53 0.29 0.31", "O 155 (In2Ga) 2.58 0.23 0.22", "O 138 (InGa2) 2.77 -0.10 -0.24", "O 146 (In2Ga) 2.77 0.11 -0.42", "O 140 (InGa2) 2.92 -0.12 -0.13", "O 98 (Ga3) 2.99 0.28 0.09", "O 91 (In3Ga) 3.11 0.64 -0.18", "O 95 (In2Ga) 3.17 -0.43 -0.11", "In 1 (4 O) 3.32 0.57 -0.17", "O 157 (In3Ga) 3.32 -0.02 -0.39", "Ga 46 (5 O) 3.34 -0.33 -0.10", "O 111 (In3Ga) 3.36 -0.10 -0.36", "O 135 (InGa2) 3.41 -0.25 -0.16", "In 26 (5 O) 3.45 -0.18 -0.11", "O 123 (InGa2) 3.46 0.06 -0.30", "Ga 66 (5 O) 3.48 -0.09 0.02", "In 11 (5 O) 3.50 -0.33 -0.21", "O 83 (InGa2) 3.65 0.34 -0.14", "O 73 (In2Ga) 3.79 -0.65 -0.10"]}, "initial-state_shifts_in_r²SCAN_of_the_cell's_107_O": {"mean_change_from_the_perfect_film_of_the_17_within_4_Å_eV": -0.21, "greatest_eV": {"here": 1.06, "at_the_same_sites_in_the_perfect_film": 1.09}, "number_over_+0.8_eV": {"here": 1, "at_the_same_sites_in_the_perfect_film": 2}}, "rough_addition_to_the_shifts_beside_the_defect_if_it_were_alone,_with_no_background_or_free_carriers,_as_a_point_charge_in_the_film's_calculated_static_permittivity_eV": -0.2, "mean_seconds_for_one_hole_on_16_vCPUs,_with_the_last_two_starting_from_r²SCAN's_orbitals": {"the start in PBEsol": 294, "r²SCAN": 448, "LAK": 661, "HSE06": 2967}, "run_times": ["r²SCAN ground state, with core levels and field gradients, in VASP, 2 runs (180 atoms): 663 to 1,177 s each on 16 vCPUs (AMD EPYC).", "single points with a core hole in r²SCAN, then LAK, then HSE06, in VASP, 4 runs (180 atoms): 3,017 to 5,495 s each on 16 vCPUs (AMD EPYC).", "LAK ground state, with core levels and field gradients, in VASP (180 atoms): 1,159 s on 16 vCPUs (Intel Xeon).", "HSE06 ground state, with core levels and field gradients, in VASP (180 atoms): 3,411 s on 16 vCPUs (AMD EPYC)."]}